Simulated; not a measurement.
{"formula": "NiTiO3", "space_group": "R-3", "property": "relaxed structure and ground state", "method": {"name": "RPBE", "program": "dft", "in_general": "The crystal is relaxed with density functional theory in a plane-wave PAW code, using RPBE, a GGA functional, with spin. DFT starts from a learned potential's guess (PET-MAD or PET-OMat) where that lies near the starting structure, and from the starting structure too where the guess goes far. A few collinear magnetic orders are tried wherever a moment survives, and the relaxation keeps the starting symmetry unless such an order lowers it. All this is at 0 K, for perfectly ordered crystals, without zero-point energy, spin–orbit coupling, a Hubbard U or long-range dispersion forces."}, "values": {"volume_Å3_per_atom": 10.55, "density_g_per_cm3": 4.87, "formation_energy_eV_per_atom": -1.928, "band_gap_eV": 1.35, "least_direct_gap_eV": 1.37, "magnetic_order": "antiferromagnetic", "net_spin_moment_μB_per_formula_unit": 0.0, "largest_atomic_spin_moment_μB": 1.53}, "structure": {"cell": {"a": 5.103, "c": 14.032}, "sites": [["Ni", "6c", 0, 0, 0.1519], ["Ti", "6c", 0, 0, 0.3579], ["O", "18f", 0.0147, 0.6987, 0.2531]], "relaxed_in": "RPBE", "starting_structure": "a measured one from the Crystallography Open Database", "before_relaxation": {"space_group": "R-3", "cell": {"a": 5.032, "c": 13.792}, "sites": [["Ni", "6c", 0, 0, 0.1494], ["Ti", "6c", 0, 0, 0.3555], ["O", "18f", 0.0178, 0.7027, 0.2545]]}}, "measured": ["Measured at an unlisted temperature: a = 5.032 Å and c = 13.792 Å (Liferovich and Mitchell, Physics and Chemistry of Minerals, 2005; COD 9007389). The relaxed volume is 4.6% larger. In the measured cell, the relaxed fractional coordinates put every atom within 0.04 Å of its measured place."], "notes_on_the_results": {"notes": ["Relaxed NiTiO₃: space group R-3, 10 atoms in the primitive cell, 10.55 Å³ per atom, 4.87 g/cm³", "Neighbours: Ni has 6 O (3 at 2.08 and 3 at 2.12 Å) [NiO₆ octahedron, angles 80 to 99°]. Ti has 6 O (3 at 1.88 and 3 at 2.16 Å) [TiO₆ octahedron, uneven bonds, angles 79 to 104°]. O has 2 Ti at 1.88 and 2.16 Å and 2 Ni at 2.08 and 2.12 Å. The shortest Ni–Ti distance is 2.89 Å, Ni–Ni 2.98 Å and Ti–Ti 3.03 Å.", "Formation energy: −1.928 eV per atom, from ferromagnetic fcc Ni (space group Fm-3m), hcp Ti (space group P6_3/mmc) and O₂ molecules.", "Magnetism: antiferromagnetic, with no net moment. Spins are opposed in all of the Ni–Ni pairs at 2.98 Å and in all at 4.26 Å. The spins form alternating (012) layers, 1.5 to 2.3 Å apart. The moments within atomic spheres, whose radii are about 0.4 of each atom's shortest bond and so grow with it, are Ni ±1.53 μB.", "This is the lowest state found from nine collinear starts. On the structure relaxed from parallel spins, rougher runs with fewer k-points give the states these energies in meV per Ni, by the share of Ni–Ni pairs that are opposed: this order (all at 2.98 Å and all at 4.25 Å), −8.5; all at 2.98 Å and none at 4.25 Å, −8.3; none at 2.98 Å and all at 4.25 Å, −8.2; 2/3 at 2.98 Å and none at 4.25 Å, −6.9; parallel, 0. With each relaxed and with the full k-points, this state lies 9.2 meV per Ni below parallel spins. The list leaves out further states, from −5.3 up.", "Band gap (RPBE): 1.35 eV, indirect, from a point near k = (0.15, 0.38, 0.67) to the zone-boundary point k = (0, 0.5, 1). At their nearest, the two edges' k-points lie 0.25 Å⁻¹ apart. The least direct gap is 1.37 eV, at the zone-boundary point k = (0, 0.5, 1). Here k is in the reciprocal axes of the conventional cell."]}, "run_times": {"this_calculation": ["RPBE single point, 12 runs: from 3 s (10 atoms, 4×4×4 k-mesh, light settings) to 78 s (10 atoms, 432 k-points, spin-polarised) on 4 vCPUs (Intel Xeon), summing to 3.4 min.", "RPBE relaxation, 2 runs (10 atoms, 98 k-points, spin-polarised): 33 s (4 steps) and 2.4 min (8 steps) on 4 vCPUs (Intel Xeon).", "RPBE single point with band energies (10 atoms, 432 k-points, bands at 91 k-points, spin-polarised): 14 s on 16 vCPUs (Intel Xeon).", "RPBE single point with band energies (10 atoms, 432 k-points, bands at 22 k-points, spin-polarised): 82 s on 4 vCPUs (Intel Xeon).", "Together these used 35 vCPU-minutes."]}}